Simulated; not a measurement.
{"formula": "PbCl6F2", "space_group": "P-1", "property": "relaxed structure and formation energy", "method": {"name": "r²SCAN+rVV10", "program": "dft", "known_error": "On crystals of molecules or chains in our tests, it missed measured formation enthalpies by 0.07 eV per atom and volumes by 3% on average. Its competing phases and elements may have used any of our builds. Put on one zero, their energies agreed within 0.13 meV per atom in nine of ten, but about one magnetic run in fifty ended in another state."}, "notes": ["The values with spin–orbit coupling rest on a further run, with no atom moved. All the others leave it out. In our tests on four compounds of Pb, formation energies lay 0.12 eV per atom below measured enthalpies on average without the coupling, and 0.03 below with it.", "The hull is built from a list of measured and predicted phases of these elements, in the same method. Most of those were relaxed by a learned potential and then loosely by DFT, which in a few left the potential's cell as it was.", "Without spin–orbit coupling, which lowers free atoms of Tl, Pb, Bi and Po, the cohesive energy is too high.", "A label such as Cl1 counts that element's sites, in the structure's order.", "The formation energy is relative to fcc Pb, Cl₂ molecules and F₂ molecules.", "Our list of phases has no other structure of this formula, so none was compared."], "caution": "Some of these results are doubtful; see the notes after them.", "structure": {"cell": {"a": 3.688, "b": 4.685, "c": 13.684, "alpha": 94, "beta": 91.03, "gamma": 113.02}, "sites": [["Pb", "1a", 0, 0, 0], ["Cl", "2i", 0.0709, 0.1207, 0.1712], ["Cl", "2i", 0.5015, 1.2153, 0.4053], ["Cl", "2i", -0.1259, 0.6079, 0.3536], ["F", "2i", 0.3556, 0.7085, 0.015]], "relaxed_in": "r²SCAN+rVV10", "before_relaxation": {"source": "a calculated one from the Alexandria database", "space_group": "P-1", "cell": {"a": 3.691, "b": 6.184, "c": 12.162, "alpha": 101.4, "beta": 90.27, "gamma": 101.34}, "sites": [["Pb", "1a", 0, 0, 0], ["Cl", "2i", 0.078, 0.2397, 0.1843], ["Cl", "2i", 0.1163, 0.8771, 0.3285], ["Cl", "2i", 0.1652, 0.6327, 0.4106], ["F", "2i", 0.4401, 0.8157, 0.0458]]}}, "values": {"formation_energy_eV_per_atom": -0.911, "energy_above_hull_meV_per_atom": 95, "cohesive_energy_eV_per_atom": 2.33, "band_gap_eV": 0.97, "gap_is_direct": false, "least_direct_gap_eV": 1.38, "density_g_per_cm3": 3.51, "volume_Å3_per_atom": 24.09, "magnetic_order": "none", "formation_energy_with_spin_orbit_eV_per_atom": -0.882, "band_gap_with_spin_orbit_eV": 1.0, "least_direct_gap_with_spin_orbit_eV": 1.4, "dimensions_of_bonding": 1, "is_polar": false, "nearest_neighbours_Å": {"Cl–Cl": 2.0, "Pb–F": 2.25, "Pb–Cl": 2.36}, "neighbours": {"Pb": "4 F at 2.25 Å and 2 Cl at 2.36 Å", "Cl1": "1 Pb at 2.36 Å", "Cl2": "1 Cl at 2.00 Å", "Cl3": "1 Cl at 2.00 Å", "F": "2 Pb at 2.25 Å (110° apart)"}, "shortest_distances_of_other_pairs_Å": {"Pb–Pb": 3.69}, "lowest_mixture_of_other_formulas": [{"formula": "Cl2", "space_group": "Cmce", "share_of_atoms": 0.648, "formation_energy_eV_per_atom": -0.207, "structure_is_from": "the Materials Project"}, {"formula": "Pb7Cl2F12", "space_group": "P-6", "share_of_atoms": 0.2, "formation_energy_eV_per_atom": -2.459, "structure_is_from": "the Materials Project"}, {"formula": "Pb7F17", "space_group": "P1", "share_of_atoms": 0.152, "formation_energy_eV_per_atom": -2.491, "structure_is_by_analogy": true}], "energy_above_that_mixture_meV_per_atom": 95}, "notes_on_the_results": {"notes": ["DFT reaches this structure both by itself and after a learned potential has taken the relaxation's first steps. No distortion of lower symmetry was looked for, except any that an order of spins or orbitals brings, so the crystal may be unstable against one.", "The crystal's relaxation moved far from the starting structure.", "Through its 2 Cl and 4 F, Pb shares edges with 2 Pb.", "The strongest bonds, judged by their lengths, form chains and separate Cl₂ groups, and the shortest contact between those is F–F at 2.58 Å. That joins two of one kind of part, and not parts of different kinds.", "No moments survive from a start with parallel spins.", "The band gap is indirect, from the zone-boundary point k = (0, 0.5, −0.5) to Γ. The least direct gap lies at a point near k = (0, −0.04, 0.01). Here k is in the reciprocal axes of the conventional cell.", "At its size, the gap in r²SCAN+rVV10 is typically 20 to 40% too narrow, by our tests, and can be under half the real one."]}, "run_times": {"relaxation_and_ground_state": ["The learned potential PET-MAD, first guess at the structure, which DFT may not use (9 atoms): 36 s on 4 vCPUs (Intel Xeon).", "r²SCAN+rVV10 single point, 3 runs (9 atoms): from 12 s (60 k-points) to 31 s (48 k-points, spin-polarised) on 4 vCPUs (Intel Xeon), summing to 62 s.", "r²SCAN+rVV10 relaxation, 4 runs (9 atoms): from 6 s (200 k-points, 2 steps) to 15 s (84 k-points, 9 steps) on 16 vCPUs, summing to 38 s.", "r²SCAN+rVV10 single point with band energies, 3 runs (9 atoms, 140 k-points): from 6 s (bands at 15 k-points) to 14 s (bands at 327 k-points) on 16 vCPUs (Intel Xeon), summing to 27 s.", "r²SCAN+rVV10+SOC single point with band energies (9 atoms, 60 k-points, bands at 13 k-points): 11 s on 16 vCPUs (Intel Xeon).", "Together these used 27 vCPU-minutes."]}}